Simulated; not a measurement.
{"material": "amorphous Ge₁₇Se₆₄Te₁₉", "family": "infrared chalcogenide glasses", "design": {"base": "Se", "second": "Ge", "second_percent": 17, "third": "Te", "third_percent": 19, "fourth": null, "fourth_percent": 0}, "nominal_atomic_percent": {"Ge": 17.0, "Se": 64.0, "Te": 19.0}, "method": "One cell of this glass, which learned potentials quenched from the melt and DFT then relaxed. One cell's values scatter about the glass's. The melts were cooled under a load, which was chosen to bring six trial glasses near their measured densities. So fast a quench leaves more disorder than a real glass has, and the composition may really crystallise or unmix. VASP then calculated the cells in r²SCAN+rVV10 at one k-point, without spin. A cell counts as relaxed if no force is over 0.15 eV/Å. A learned potential proposes how the ions follow a strain or a field, and directions in which it slides are pinned. That can leave one cell's modulus a fifth too high. The moduli are Voigt's averages, an upper bound. Neighbours are counted within 0.4 Å of the sum of their covalent radii but not across four-membered rings, and their means are over the atoms. The mean bond length averages each kind of bond's median. The formation energy is from the elements' crystals and molecules, whose runs had their own cutoff and k-meshes, with no correction. The electrons' responses are plain r²SCAN's. The spectrum is of independent electrons on a finer mesh, with the empty bands raised by HSE06's shift. Tauc's line is fitted where α is 100,000 to 400,000 per cm. The index is at 1550 nm, from that spectrum alone. The index leaves out the defects' absorption, below the Tauc gap or under 0.25 eV in r²SCAN. A nearly gapless cell's index can be a fifth from the others'.", "check_against_measurements": {"summary": "Against measurements on chalcogenide films and glasses, this method's mean error, and its root-mean-square error in a change, were: density 3% low and 4% (32 cases, and 1 with no value); Young's modulus 14% low and 20% (32 cases); index 7% high and 11% (18 cases); dielectric constant κ 4% high and 24% (8 cases, and 2 with no value); Tauc gap 22% low and 29% (27 cases). Over amorphous materials of all sorts, they were 1% high and 2% for 50 bond lengths, and 1% high and 13% for 53 coordination numbers. Between like materials the Tauc gap did no better than predicting no change. There were too few cases to judge dielectric constant κ. No formation energy or thermal conductivity was compared.", "properties": {"density": {"bar": "met", "least_change_taken_as_resolved": "10%"}, "Young's modulus": {"bar": "missed, with an error in a change of 20%, against a bar of 13% and 44% for predicting no change", "least_change_taken_as_resolved": "22%"}, "refractive index": {"bar": "missed, with an error in a change of 11%, against a bar of 3.5% and 22% for predicting no change", "least_change_taken_as_resolved": "13%"}, "mean bond length": {"bar": "missed, with an error in a change of 2.7% among films, against a bar of 2% and 22% for predicting no change", "least_change_taken_as_resolved": "4%"}, "mean coordination number": {"bar": "missed, with an error in a change of 13% (15% among films), against a bar of 10% and 69% for predicting no change", "least_change_taken_as_resolved": "17%"}}, "failed": {"Tauc gap, between like materials": "an error in a change of 29%, against a bar of 9% and 24% for predicting no change"}}, "atoms_in_the_cell": {"Ge": 17, "Se": 64, "Te": 19}, "density_g_per_cm3": 4.403, "youngs_modulus_gpa": 13.718, "mean_coordination": 2.34, "mean_bond_length_angstrom": 2.445, "formation_energy_ev_per_atom": -0.043, "refractive_index": 2.81, "tauc_gap_ev": 1.372, "bulk_modulus_gpa": 11.206, "shear_modulus_gpa": 5.293, "hse06_gap_between_levels_at_gamma_ev": 0.271, "failures": ["It gave no response to a field. Its gap in r²SCAN is under 0.25 eV, which is too narrow for a finite field."], "structure_from_the_learned_potential": {"cubic_cell_side_angstrom": 14.805, "positions_angstrom": {"Ge": [[10.723, 2.176, 5.606], [1.136, 7.197, 0.011], [13.107, 10.076, 12.232], [13.202, 1.971, 10.735], [0.526, 6.71, 7.525], [3.412, 8.949, 2.419], [5.949, 10.669, 0.411], [10.655, 12.715, 6.482], [6.359, 0.219, 4.112], [11.776, 11.795, 3.706], [2.96, 6.996, 9.963], [3.69, 2.406, 2.951], [7.538, 8.412, 13.87], [3.853, 5.63, 1.441], [8.69, 4.457, 7.762], [2.84, 14.336, 12.899], [12.304, 11.493, 0.261]], "Se": [[13.732, 3.527, 12.497], [4.606, 10.996, 2.379], [6.588, 7.353, 7.547], [7.192, 6.029, 14.1], [7.85, 1.881, 3.223], [14.355, 12.711, 0.184], [2.04, 5.843, 3.018], [8.324, 11.855, 10.204], [1.442, 2.386, 2.228], [9.909, 0.91, 3.738], [4.602, 1.192, 13.203], [5.333, 9.197, 13.459], [0.113, 5.853, 1.683], [2.774, 11.146, 5.27], [12.33, 13.704, 5.05], [1.8, 4.928, 10.257], [5.215, 7.374, 2.229], [1.841, 9.346, 0.669], [14.373, 0.373, 7.612], [8.117, 9.839, 0.896], [9.644, 4.284, 5.554], [5.904, 0.589, 6.454], [0.647, 12.203, 5.298], [8.825, 14.05, 6.994], [0.27, 10.909, 13.092], [2.778, 7.415, 7.622], [5.216, 6.485, 10.553], [7.409, 12.927, 3.743], [9.242, 8.848, 12.283], [6.457, 9.493, 4.668], [8.004, 8.22, 5.876], [0.824, 0.507, 13.675], [11.928, 3.19, 9.196], [4.9, 2.401, 9.628], [3.999, 3.37, 5.103], [2.22, 8.93, 11.11], [0.552, 5.152, 5.765], [9.191, 5.13, 13.36], [14.508, 5.883, 9.586], [2.368, 8.913, 4.604], [10.12, 10.64, 9.104], [6.446, 5.045, 7.203], [2.606, 13.788, 10.628], [3.041, 5.96, 14.071], [4.407, 0.163, 2.785], [10.207, 10.788, 5.179], [11.289, 11.488, 12.925], [3.117, 10.33, 9.399], [12.989, 2.584, 5.127], [13.744, 8.356, 6.744], [6.755, 10.284, 9.511], [0.972, 0.189, 3.061], [9.941, 5.853, 9.119], [3.42, 12.721, 14.547], [5.795, 12.93, 14.459], [10.146, 4.234, 0.557], [10.764, 12.61, 1.694], [0.001, 6.988, 12.767], [9.867, 0.12, 11.469], [13.796, 9.999, 9.978], [8.257, 2.262, 8.628], [13.602, 10.352, 3.308], [5.095, 3.623, 1.46], [11.737, 12.224, 8.532]], "Te": [[0.751, 1.547, 9.723], [2.16, 2.091, 6.275], [13.54, 14.568, 2.028], [6.068, 0.754, 11.204], [4.732, 4.2, 11.496], [4.559, 12.069, 10.491], [8.248, 7.979, 10.032], [12.793, 5.113, 5.613], [9.045, 0.434, 13.917], [3.594, 14.462, 6.809], [6.565, 11.753, 5.852], [12.322, 7.648, 12.939], [1.355, 2.817, 12.607], [11.14, 2.094, 14.5], [12.259, 8.313, 8.812], [0.493, 12.795, 7.803], [10.501, 1.118, 8.155], [12.611, 9.108, 1.269], [12.367, 14.488, 11.728]]}}, "structure_relaxed_by_dft": {"cubic_cell_side_angstrom": 14.868, "positions_angstrom": {"Ge": [[10.665, 2.223, 5.243], [1.09, 7.26, 0.044], [13.319, 10.209, 12.136], [13.441, 1.938, 10.481], [0.351, 6.703, 7.637], [3.302, 8.926, 2.585], [5.964, 10.653, 0.762], [10.615, 12.807, 6.304], [6.209, 0.108, 4.168], [11.716, 11.925, 3.527], [2.84, 7.154, 10.08], [3.61, 2.399, 3.111], [7.505, 8.35, 14.298], [3.691, 5.587, 1.517], [8.813, 4.533, 7.501], [3.435, 14.63, 13.126], [12.443, 11.603, 0.133]], "Se": [[13.8, 3.262, 12.476], [4.493, 10.975, 2.626], [6.792, 7.444, 7.841], [6.992, 5.989, 14.327], [7.639, 1.754, 3.169], [14.473, 12.862, 0.154], [1.827, 5.742, 3.053], [8.352, 11.71, 10.261], [1.233, 2.513, 3.104], [9.736, 0.79, 3.563], [5.251, 1.322, 13.421], [5.354, 9.242, 13.817], [0.001, 5.818, 1.592], [2.634, 11.062, 5.502], [12.28, 13.851, 4.861], [1.754, 5.043, 10.343], [5.041, 7.262, 2.494], [1.805, 9.387, 0.786], [14.819, 0.617, 7.42], [8.051, 9.682, 1.352], [9.512, 4.292, 5.202], [5.789, 0.223, 6.551], [0.51, 12.19, 5.5], [8.844, 14.147, 6.972], [0.409, 11.095, 12.987], [2.568, 7.562, 7.736], [5.131, 6.693, 10.641], [7.247, 12.884, 3.801], [9.254, 8.892, 12.789], [6.409, 9.426, 4.87], [8.093, 8.339, 6.095], [1.611, 0.82, 14.229], [12.146, 3.226, 9.023], [5.188, 2.535, 9.8], [4.541, 3.577, 4.957], [2.152, 9.085, 11.356], [0.392, 5.014, 5.993], [8.761, 4.952, 13.263], [14.472, 5.945, 9.75], [2.186, 8.87, 4.73], [9.903, 10.653, 8.749], [6.523, 5.185, 7.298], [3.054, 14.045, 10.866], [3.054, 6.11, 14.19], [4.24, 0.134, 2.846], [10.071, 10.941, 4.93], [11.497, 11.592, 12.811], [3.168, 10.487, 9.691], [12.913, 2.686, 4.662], [13.528, 8.21, 6.791], [6.906, 9.922, 9.916], [0.762, 0.19, 3.385], [10.205, 5.916, 8.719], [3.706, 12.808, 14.634], [6.079, 12.915, 0.005], [9.64, 3.636, 0.241], [10.786, 12.686, 1.459], [0.024, 6.993, 12.817], [10.246, 14.489, 10.88], [13.802, 10.038, 9.83], [8.456, 2.358, 8.443], [13.588, 10.521, 3.24], [4.788, 3.503, 1.346], [11.749, 12.042, 8.28]], "Te": [[1.026, 1.569, 9.616], [2.983, 2.948, 6.862], [13.645, 14.791, 1.862], [6.766, 1.205, 11.387], [4.734, 4.348, 11.555], [4.758, 12.119, 10.753], [8.472, 7.838, 10.564], [12.706, 5.104, 5.554], [9.306, 14.564, 13.268], [3.26, 0.198, 6.692], [6.301, 11.753, 5.921], [12.482, 7.843, 12.978], [1.428, 2.922, 12.738], [10.952, 1.875, 13.957], [12.09, 8.326, 8.878], [14.851, 12.948, 7.881], [10.667, 1.227, 7.828], [12.72, 9.224, 1.162], [12.782, 14.382, 11.221]]}}, "run_times": ["melt and quench on a learned NEP in LAMMPS, and an anneal on PET-MAD-S 1.6, 6 runs (100 atoms): 792 to 1,072 s each on 4 vCPUs (AMD EPYC, Intel Xeon).", "r²SCAN+rVV10 relaxation in VASP, 6 runs (100 atoms): 733 to 2,670 s each on 16 vCPUs (AMD EPYC).", "a step, with no result, 4 runs: 94 to 123 s each on 16 vCPUs (AMD EPYC, Intel Xeon).", "r²SCAN+rVV10 elastic constants in VASP, 6 runs (100 atoms): 1,085 to 1,662 s each on 16 vCPUs (AMD EPYC).", "HSE06 levels in VASP, 4 runs (100 atoms): 229 to 1,913 s each on 16 vCPUs (AMD EPYC).", "r²SCAN optical spectrum in VASP, 4 runs (100 atoms): 556 to 817 s each on 16 vCPUs (AMD EPYC)."]}